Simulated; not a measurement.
{"formula": "Ca2Pt2Zn15", "space_group": "R-3m", "property": "orbital make-up of the electronic states", "method": {"name": "r²SCAN, with Löwdin's projections of the states", "program": "our DFT code", "known_error": "In our tests on 61 crystals, our DFT code and VASP agreed within 0.05 eV on a centre and 1 point on a share nine times in ten, but another choice of orbitals often changes a share by 10 to 60% of itself, and typically moves a centre by 0.1 eV, or by 0.3 for an early metal's d and 0.7 for a metal's p."}, "notes": ["Our DFT code projects the states on free atoms' orbitals, made orthogonal by Löwdin's method, and our own script averages over energy, so counts and shares are approximate.", "A shell's centre is the mean energy of the middle 80% of its filled states, over all its element's atoms, and its marks are the means around their 10% and 90% points. Its count includes its share of the bonds, so a formally empty shell has one too.", "In our tests against measurement (in arXiv:1505.05245 and arXiv:2007.11150), r²SCAN put the d states of Zn and Cd 1.6 to 3.2 eV too high.", "Energies are from the Fermi level, and states are counted down to −12 eV, or −17 for Zn 3d. A shell may have gaps between its marks, so its centre is a mean and needn't be a level. Weight in a distant band can pull a mark far out, and the centre too.", "Densities of states are of both spins, and are converged to about 5%, except beside narrow peaks and in dips. Those at the Fermi level are averaged over about 0.1 eV, so beside a steep edge they take in its tail.", "The empty d shell of Ca is projected on for the shares, and not for the counts.", "The d shell of Ca is wide enough to take in part of the neighbours' states, so its weight at the Fermi level can be too high.", "These states are calculated without spin–orbit coupling, which would split Pt 5d."], "caution": "Some of these results are doubtful; see the notes after them.", "structure": {"cell": {"a": 8.951, "c": 12.975}, "sites": [["Ca", "6c", 0, 0, 0.3385], ["Pt", "6c", 0, 0, 0.1105], ["Zn", "9d", 0.5, 0, 0.5], ["Zn", "18f", 0.2867, 0, 0], ["Zn", "18h", 0.1659, 0.8341, 0.486]], "relaxed_in": "r²SCAN", "starting_structure": "a calculated one from the Alexandria database"}, "values": {"filled_shells": {"Pt 5d": {"electrons_per_atom": 9.4, "centre_eV": -3.28, "lower_mark_eV": -5.5, "upper_mark_eV": -1.7}, "Zn 3d": {"electrons_per_atom": 10.0, "centre_eV": -7.74, "lower_mark_eV": -8.4, "upper_mark_eV": -7.2}}, "states_at_the_fermi_level_per_eV_per_atom": 0.24, "mean_states_per_eV_per_atom_in_ranges_from_the_fermi_level": {"−1.5 to 0 eV": 0.33, "−0.3 to 0 eV": 0.22, "0 to 0.3 eV": 0.32, "0 to 1.5 eV": 0.26}, "shares_at_the_fermi_level_percent": {"Ca 3d": 20, "Pt 5d": 8, "Zn 3d": 2, "the rest": 70}, "states_at_the_fermi_level_per_eV_per_atom_of_its_element": {"Ca 3d": 0.44, "Pt 5d": 0.18, "Zn 3d": 0.007}}, "ground_state": {"method": "r²SCAN", "program": "our DFT code", "energy_above_hull_meV_per_atom": 41, "magnetic_order": "none"}, "notes_on_the_results": {"notes": ["Within 1.5 eV of the Fermi level the density of states, per eV and atom and averaged over about 0.1 eV, is highest (0.40) at −0.85 eV. Within 1.5 eV of the Fermi level it is lowest (0.18) at +1.35 eV.", "The rest of the states lies in shells that aren't named, such as most elements' outer s, or in no orbital, as between the atoms. At the Fermi level it is so large that the named shells are a poor description. Most metals' empty p shells aren't projected on, so their neighbours' counts and shares take in part of that weight."]}, "run_times": {"this_property": ["Our DFT code, r²SCAN single point with density of states, 2 runs (19 atoms, 6×6×6 k-mesh, 10×10×10 k-mesh for the density of states): 24 to 25 s each on 16 vCPUs (AMD EPYC).", "Of these, the runs added for the analysis of the shells (methods run: r²SCAN) used 6.4 vCPU-minutes.", "Of these, the runs added for the analysis of the Fermi level (methods run: r²SCAN) used 6.7 vCPU-minutes.", "A calculation may also rest on runs that weren't added for it."]}}